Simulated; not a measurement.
{"formula": "Tl2InCrBr6", "space_group": "P2_1/c", "property": "magnetic ground state among collinear orders", "method": {"name": "r²SCAN+U+rVV10 (U = 1 eV on Cr)", "program": "dft", "known_error": "On oxides and halides with a U in our tests, it told rightly whether a magnet has a net moment or is an antiferromagnet in 158 of 184, missed measured ordered moments by 0.3 μB on average, and gave an order to 10 of 11 that really have none. Its competing phases and elements may have used any of our builds. Put on one zero, their energies agreed within 0.13 meV per atom in nine of ten, but about one magnetic run in fifty ended in another state."}, "notes": ["The moments are spins alone, and a site's is that within a sphere whose radius is about 0.4 of its atom's shortest bond.", "A label such as Br1 counts that element's sites, in the structure's order.", "The values with spin–orbit coupling rest on a further run, with no atom moved and the spins started along c. All the others leave it out.", "In our tests on five chlorides and bromides, the gap in r²SCAN with a U was up to 1.5 eV too narrow."], "caution": "Some of these results are doubtful; see the notes after them.", "values": {"magnetic_order": "antiferromagnetic", "kind_of_order_is_decided_in_this_method": true, "net_moment_μB_per_formula_unit": 0.0, "site_moments_μB": {"Cr": [3.07, -3.07], "Br1": [0.03, -0.03]}, "with_spin_orbit": {"sizes_of_spin_moments_μB": {"Cr": 3.07}}, "without_it_on_the_same_k_points": {"sizes_of_spin_moments_μB": {"Cr": 3.07}}, "list_of_orders": [{"order": "the ground state's order (spins opposed in none of the Cr–Cr pairs at 7.09 Å and half at 7.52 Å)", "energy_meV_per_magnetic_atom": -12.7}, {"order": "spins opposed in all of the Cr–Cr pairs at 7.09 Å and none at 7.52 Å", "energy_meV_per_magnetic_atom": -12.1}, {"order": "spins opposed in all of the Cr–Cr pairs at 7.09 Å and all at 7.52 Å", "energy_meV_per_magnetic_atom": -11.4}, {"order": "spins opposed in none of the Cr–Cr pairs at 7.09 Å and all at 7.52 Å", "energy_meV_per_magnetic_atom": -9.2}, {"order": "parallel spins", "energy_meV_per_magnetic_atom": 0}]}, "structure": {"cell": {"a": 7.125, "b": 8.075, "c": 12.756, "beta": 122.26}, "sites": [["Tl", "4e", 0.2112, 0.089, 0.7534], ["In", "2a", 0, 0, 0], ["Cr", "2d", 0.5, 0, 0.5], ["Br", "4e", 0.1613, 0.1598, 0.4611], ["Br", "4e", 0.2955, 0.7247, 0.4558], ["Br", "4e", 0.3685, 0.0213, 0.2721]], "relaxed_in": "r²SCAN+U+rVV10 (U = 1 eV on Cr)", "starting_structure": "a calculated one from the Alexandria database"}, "ground_state": {"method": "r²SCAN+U+rVV10", "program": "dft", "energy_above_hull_meV_per_atom": 49}, "notes_on_the_results": {"notes": ["By their coarse meshes of k-points, the list's energies can be several meV off.", "Spins are parallel out to 7.12 Å, and opposed in half of the Cr–Cr pairs at 7.55 Å and in half at 7.70 Å. The spins form alternating (011) layers, 6.5 Å apart. With its spins parallel, the net moment is 3.00 μB per formula unit, which counts the spin outside the spheres too.", "This is the lowest state found from seven collinear starts. The list's distances and energies, per Cr, are from rougher runs with fewer k-points, on the structure relaxed from parallel spins. With the two compared states relaxed and with the full k-points, this state lies 15.6 meV per Cr below parallel spins. The list leaves out further states, from −8.6 up."]}}